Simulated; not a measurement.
{"step": "CH3NCH* + O* → CH3NC* + OH*", "face": "Cu(111)", "about": "Part of a network of reactions for the thermal atomic layer deposition of Cu on itself. The slab was cut from the crystal at rev-vdW-DF2's lattice (a = 3.608 Å), and is 6.2 Å thick, with its lowest 50% of atoms held. In rev-vdW-DF2's tests of this slab with Cl, CO and an adatom, a finer k-mesh than the energies' moved an energy of adsorption by up to 0.02 eV (1.4%), a wider cell (where the site was the same) by 0.03 eV (2.2%), and more held layers by 0.04 eV (3.0%), where the percentages are of those energies' mean size.", "method": "Plane-wave PAW DFT in our DFT code. rev-vdW-DF2 made the structures and vibrations, from starts that learned potentials proposed, and r²SCAN+rVV10, optB88-vdW and RPBE are single points on those structures. optB88-vdW is close kin to rev-vdW-DF2, so their agreement shows little, and RPBE has no dispersion, so it binds large fragments too weakly. A star marks what is adsorbed. Each fragment is alone in its cell on a clean face, where a film that grows is crowded and rough. Energies are electronic, with no zero-point energy unless they say so. The slab is Cu64, with its lowest 32 atoms held, in a cell of 0.90 nm² by 22.5 Å, with a dipole correction. Its k-mesh is 2×2 shifted for structures and 4×4 shifted for energies, which are extrapolated from a Gaussian smearing of 0.2 eV. Each energy had a search for lower electronic states. rev-vdW-DF2's also tested for a magnet, and the other methods have spin only where it found one. Wavenumbers are with the slab held still, so by the reduced mass the stretch of a bond to one of its atoms is too low, by up to about half where that atom is much the lighter. Reactants and products are each at their lowest found, and apart, from runs that aren't among those timed here. Atoms count as bonded within 1.22 times the sum of their covalent radii plus 0.1 Å, and hollows of different stacking aren't told apart.", "search": "The learned potential PET-MAD began 18 scans and 40 guesses with the bonds half made, and refined the lowest, which it also tried at 24 other places. Another learned potential climbed from 32 copies of the lowest tops. DFT tried 4 of the lowest paths, and a lower one may exist. Moves between sites and conformers are taken to be faster than the step. One calculator jumped between all these structures, which is the likely cause of any warning on its trajectory's energy.", "known_errors": ["Against 15 barriers of small molecules on Ru, Rh, Ir and NiAl, derived from measurements (three are those of functionals that match molecular beams, one of them RPBE), the mean absolute error was 0.41 eV (46% of the mean size) in rev-vdW-DF2, 0.50 (55%) in r²SCAN+rVV10, 0.35 (39%) in optB88-vdW and 0.16 (18%) in RPBE. On average rev-vdW-DF2 put the 7 from the gas 0.56 eV (77%) too low, the 5 splittings on the surface 0.29 eV (31%) too low and the 3 recombinations 0.28 eV (22%) too high. In rev-vdW-DF2, 29 differences between them of over 0.2 eV (0.87 on average) were 58% off, and 86% had the right sign. So rev-vdW-DF2 missed our pass mark (0.2 eV and 25%, with differences under 50% off and 85% right in sign). RPBE met it. Trends between faces are barely tested. No measured case had a halogen, a precursor or a large ligand, or was on Mo or a silicide.", "A random 162 steps were searched again on PET-MAD alone, about three times as hard and from another seed. In rev-vdW-DF2 its top was over 0.1 eV lower (about 14% of a typical barrier) in 24, and that much higher in 11. Only 10 of the lower ones were converged saddles that lead to the products, and those were at most 0.5 eV lower.", "As a test of the program alone, VASP made r²SCAN+rVV10 single points on the same structures for 1099 steps of smaller fragments without spin. Its barriers differed from our DFT code's by a mean 0.004 eV (0.6% of their mean size), and by at most 0.03."], "outcome": "The top is a saddle that was converged on DFT's forces, with a negative curvature along its mode. DFT relaxations from its two sides gave the structures before and after it. Those could stop at 0.05 eV/Å, so either may be a shelf and no true minimum.", "top_above_the_reactants_eV": {"rev-vdW-DF2": 0.64, "r²SCAN+rVV10": 0.85, "optB88-vdW": 0.62, "RPBE": 0.45, "range": "0.40 eV, 62% of their mean size (0.23 eV without RPBE)"}, "reaction_energy_eV": {"rev-vdW-DF2": -0.49, "r²SCAN+rVV10": -0.46, "optB88-vdW": -0.46, "RPBE": -0.63, "range": "0.17 eV, 33% of their mean size (0.03 eV without RPBE)", "signs": "agree"}, "rates": {"about": "By transition-state theory, at kT/h over the highest in free energy of the top and the two sides, with no tunnelling, diffusion or count of equivalent paths. Where two fragments meet, a constant is per site, and is to be multiplied by both coverages. The adsorbate's atoms vibrate harmonically on a rigid slab, with imaginary modes and those under 50 cm⁻¹ raised to that, which understates the entropy of what is loosely bound.", "°C": [200, 300, 400], "forward": {"rev-vdW-DF2_zero_point_change_to_the_top_eV": -0.15, "rev-vdW-DF2_prefactor_over_the_top_at_300_°C_per_s": "2.6e+13", "log10_rate_constant_per_s": {"rev-vdW-DF2": [8.1, 9.1, 9.8], "r²SCAN+rVV10": [5.9, 7.3, 8.2], "optB88-vdW": [8.3, 9.3, 10.0], "RPBE": [10.2, 10.8, 11.3], "range": [4.3, 3.5, 3.1], "range_without_RPBE": [2.4, 2.0, 1.8]}}, "backward": {"rev-vdW-DF2_zero_point_change_to_the_top_eV": -0.11, "rev-vdW-DF2_prefactor_over_the_top_at_300_°C_per_s": "1.2e+12", "log10_rate_constant_per_s": {"rev-vdW-DF2": [1.3, 3.1, 4.4], "r²SCAN+rVV10": [-0.7, 1.5, 3.0], "optB88-vdW": [1.7, 3.5, 4.7], "RPBE": [1.8, 3.6, 4.8], "range": [2.5, 2.1, 1.8], "range_without_RPBE": [2.4, 2.0, 1.7]}}}, "in_rev-vdW-DF2": {"apart": {"CH3NCH*": "C to 2 Cu; N to 1 Cu", "O*": "O to 3 Cu", "CH3NC*": "C to 3 Cu", "OH*": "O to 3 Cu"}, "along_the_path": {"before": {"eV_against_the_top_on_the_structures_mesh": -0.23, "parting_C1–H2_Å": 1.11, "forming_H2–O8_Å": 2.11, "bonded": "C to 1 Cu; O to 3 Cu"}, "top": {"eV_against_the_top_on_the_structures_mesh": 0.0, "parting_C1–H2_Å": 1.28, "forming_H2–O8_Å": 1.33, "bonded": "C to 1 Cu; O to 3 Cu"}, "after": {"eV_against_the_top_on_the_structures_mesh": -1.03, "parting_C1–H2_Å": 4.45, "forming_H2–O8_Å": 0.97, "bonded": "C to 3 Cu; O to 3 Cu"}}, "at_the_top": {"bonds_to_the_slab_Å": {"C1–Cu(s)": [2.05], "O8–Cu(s)": [1.95, 1.95, 2.01]}, "own_bonds_Å": {"C1–H2": 1.28, "C1–N3": 1.21, "N3–C4": 1.43, "C4–H5": 1.1, "C4–H6": 1.1, "C4–H7": 1.11}, "bader_charge_e": -0.77, "bader_charges_e": {"C1": 0.58, "H2": 0.41, "N3": -1.27, "C4": 0.38, "H5": 0.05, "H6": 0.05, "H7": 0.04, "O8": -1.02}, "work_function_eV": {"clean": 5.02, "with_it": 4.43}, "d_band_centre_of_the_bonded_atoms_when_clean_eV": -2.44, "largest_move_of_a_slab_atom_Å": 0.15, "wavenumbers_cm-1": "1096i 24 91 103 146 150 258 311 324 354 417 623 972 1046 1077 1109 1231 1379 1400 1426 1904 2808 2986 3025", "structure_Å": "C1 0.00 0.00 2.12; H2 -1.10 0.63 1.92; N3 0.62 -0.35 3.10; C4 1.82 -1.03 3.45; H5 2.47 -0.36 4.02; H6 1.58 -1.91 4.06; H7 2.34 -1.35 2.52; O8 -2.09 1.21 1.25; Cu(s) 0.35 -0.21 0.11; Cu(s) -3.56 2.05 0.15; Cu(s) -2.30 -0.26 -0.01; Cu(s) -0.93 2.12 -0.01"}}, "run_times": ["a search for a fragment's poses with the learned potential PET-MAD (71 atoms): 788 s on 16 vCPUs (Intel Xeon).", "a search for a step's saddles with the learned potential PET-MAD (72 atoms): 812 s on 16 vCPUs (Intel Xeon).", "rev-vdW-DF2 search for a saddle and its ends in our DFT code, with the learned potential PET-MAD choosing the steps, 2 runs (72 atoms): 333 to 1,185 s each on 16 vCPUs (AMD EPYC, Intel Xeon).", "rev-vdW-DF2 relaxation of a slab in our DFT code (64 atoms): 33 s on 16 vCPUs (AMD EPYC).", "rev-vdW-DF2 single point on a slab in our DFT code, with a search for lower electronic states, 3 runs (64 to 72 atoms): 61 to 374 s each on 16 vCPUs (AMD EPYC, Intel Xeon).", "r²SCAN+rVV10 single point on a slab in our DFT code, with a search for lower electronic states, 2 runs (64 to 72 atoms): 148 to 156 s each on 16 vCPUs (AMD EPYC).", "optB88-vdW single point on a slab in our DFT code, with a search for lower electronic states, 2 runs (64 to 72 atoms): 51 to 202 s each on 16 vCPUs (AMD EPYC, Intel Xeon).", "RPBE single point on a slab in our DFT code, with a search for lower electronic states, 2 runs (64 to 72 atoms): 42 to 73 s each on 16 vCPUs (AMD EPYC, Intel Xeon).", "searches for saddles and their ends with a learned potential, and not DFT (72 atoms): 15 s on one shared H100.", "rev-vdW-DF2 force constants of an adsorbate by finite differences in our DFT code, 2 runs (72 atoms): 312 to 422 s each on 16 vCPUs (AMD EPYC)."]}